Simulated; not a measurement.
{"formula": "SrPt4Ge12", "space_group": "Im-3", "property": "electric field gradients and quadrupole couplings", "method": {"name": "r²SCAN", "program": "dft", "known_error": "These runs use's own PAW data, which differ from the ground state's."}, "notes": ["The gradients are for atoms at rest. Vzz is the tensor's principal value of largest size. A coupling is the size of eQVzz/h, for the isotope's tabulated quadrupole moment Q (Stone, IAEA, INDC(NDS)-0833, 2021).", "Spin–orbit coupling is left out, which can move the gradients at and beside Pt. In our tests it moved some heavy elements' by next to nothing, and Bi's in Bi₂Se₃ by over half.", "We haven't compared a gradient at Pt with measurement, so the known error doesn't cover it."], "caution": "Some of these results are doubtful; see the notes after them.", "values": {"sites": {"Sr": {"Vzz_1e21_V_per_m2": 0.0}, "Pt": {"Vzz_1e21_V_per_m2": 5.24, "asymmetry": 0.0, "Vzz_axis": "along ⟨111⟩"}, "Ge": {"Vzz_1e21_V_per_m2": 5.34, "asymmetry": 0.09, "isotope": "73Ge", "quadrupole_coupling_size_MHz": 25.3, "highest_NQR_line_MHz": 4.22}}}, "structure": {"cell": {"a": 8.682}, "sites": [["Sr", "2a", 0, 0, 0], ["Pt", "8c", 0.25, 0.25, 0.25], ["Ge", "24g", 0, 0.1504, 0.3551]], "relaxed_in": "r²SCAN", "starting_structure": "a calculated one from the Materials Cloud three-dimensional crystals database, as copied in the data set Massive Atomic Diversity"}, "ground_state": {"method": "r²SCAN", "program": "dft", "energy_above_hull_meV_per_atom": 21, "magnetic_order": "none"}, "notes_on_the_results": {"notes": ["At Pt, a coarser mesh of k-points changes the gradient by 12%.", "Among the atoms of Pt, Vzz lies along 4 different directions.", "By Löwdin's projections in the DFT code, Pt's d orbitals hold 8.92 electrons, and dxy + dx²−y² − (dxz + dyz)/2 − dz² is −0.07, with z along the axis of Vzz. These counts move charge from anions to cations, so they compare only between sites with like neighbours, and to about 0.03 electron. A positive imbalance makes Vzz more positive, but uneven p orbitals, which aren't counted, often outweigh it.", "The gradient at Pt is what is left of large parts that cancel.", "At Ge, a coarser mesh of k-points may change the gradient by up to a quarter, or by 0.04 × 10²¹ V/m² where it is small."]}, "run_times": {"this_property": ["r²SCAN single point with electric field gradients (17 atoms, 9×9×9 k-mesh): 21 s on 4 vCPUs (AMD EPYC).", "r²SCAN single point with electric field gradients on a coarser k-mesh as a check (17 atoms, 256 k-points): 47 s on 4 vCPUs (Intel Xeon).", "r²SCAN single point (17 atoms, 256 k-points): 31 s on 4 vCPUs (AMD EPYC).", "Together these used 6.6 vCPU-minutes."]}}